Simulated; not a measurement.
{"formula": "La2PdAu3As4", "space_group": "P-4m2", "property": "Mössbauer parameters", "of": {"nucleus": "197Au"}, "method": {"name": "r²SCAN", "program": "dft", "known_error": "Those of linear gold(I) were 11 to 38% too small, and those of square-planar gold(III) up to 1.9 mm/s off, most of all where the measured one is near zero."}, "notes": ["Spin–orbit coupling is left out, which can move the gradients at and beside Au. In our tests it moved some heavy elements' by next to nothing, and Bi's in Bi₂Se₃ by over half."], "structure": {"cell": {"a": 4.564, "c": 10.239}, "sites": [["La", "2g", 0, 0.5, 0.2437], ["Pd", "1a", 0, 0, 0], ["Au", "1b", 0.5, 0.5, 0], ["Au", "2g", 0, 0.5, 0.6296], ["As", "1c", 0.5, 0.5, 0.5], ["As", "1d", 0, 0, 0.5], ["As", "2g", 0, 0.5, 0.8732]], "relaxed_in": "r²SCAN", "starting_structure": "a calculated one from the Alexandria database"}, "values": {"sites": {"Au1": {"isomer_shift_mm_per_s": null, "quadrupole_splitting_mm_per_s": -0.43, "Vzz_1e21_V_per_m2": -4.04, "asymmetry": 0, "Vzz_axis": "along c"}, "Au2": {"isomer_shift_mm_per_s": null, "quadrupole_splitting_mm_per_s": -0.73, "Vzz_1e21_V_per_m2": -6.88, "asymmetry": 0.08, "Vzz_axis": "along c (towards a neighbouring As)"}}}, "ground_state": {"method": "r²SCAN", "program": "dft", "energy_above_hull_meV_per_atom": 125, "magnetic_order": "none"}, "notes_on_the_results": {"notes": ["The parameters are for atoms at rest. Velocities are for the γ ray of 77.3 keV. The splitting has the sign of eQVzz, for the ground level's tabulated quadrupole moment Q of +547 mb (Stone, IAEA, INDC(NDS)-0833, 2021). A site's number counts its element's sites in the structure's order.", "At Au1 the isomer shift comes out as +1.43 mm/s.", "At Au2 the isomer shift comes out as +2.28 mm/s.", "By Löwdin's projections in the DFT code, Au1's d orbitals hold 9.61 electrons, and dxy + dx²−y² − (dxz + dyz)/2 − dz² is +0.02, with z along the axis of Vzz; Au2's d orbitals hold 9.56 electrons, and dxy + dx²−y² − (dxz + dyz)/2 − dz² is +0.02, with z along the axis of Vzz. These counts move charge from anions to cations, so they compare only between sites with like neighbours, and to about 0.03 electron. A positive imbalance makes Vzz more positive, but uneven p orbitals, which aren't counted, often outweigh it.", "The isomer shift is against a source in Pt, from the density at the nucleus by a straight line that is fitted to the measured shifts of 12 sites. It misses those by nearly a fifth of their range, so the shift isn't given as a value."]}, "run_times": {"this_property": ["r²SCAN single point with electric field gradients (10 atoms, 1,960 k-points): 2.3 min on 4 vCPUs (Intel Xeon).", "r²SCAN single point with electric field gradients on a coarser k-mesh as a check (10 atoms, 968 k-points): 60 s on 4 vCPUs (Intel Xeon).", "r²SCAN single point (10 atoms, 432 k-points): 59 s on 4 vCPUs (Intel Xeon).", "Together these used 17 vCPU-minutes."]}}